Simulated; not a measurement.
{"material": "amorphous Si₀.₇Nd₀.₃O₁.₈₅ on GaN", "family": "amorphous insulators on GaN and silicon carbide", "design": {"channel": "GaN", "host": "Si", "guest": "Nd", "share": 0.3, "nitrogen": 0}, "what": "one cell of amorphous Si₀.₇Nd₀.₃O₁.₈₅", "formula": "Nd12O74Si28", "method": "Quenched from the melt with the learned potential PET-MAD, which also gave the vibrations, and relaxed with its cell in r²SCAN (our DFT code). The gap with vibrations is from one snapshot, so its difference from the gap at rest is noisy. A gap is at Γ. It passes over one filled level for every 20 anions, and up to as many empty ones that are spread over fewer than ten atoms. The optical permittivity is from r²SCAN in VASP.", "check_against_measurements": {"summary": "Barriers for holes were compared with 18 photoemission values from three groups, mostly of simple oxides on GaN. A change of insulator within one group's values was 0.63 eV off, against 1.03 eV for predicting no change, but among the metal oxides alone it was hardly better than predicting no change. Barriers for electrons failed the same check (1.6 eV off, no better than no change), and oxynitrides, the interface's own dipole and the other properties are unchecked.", "properties": {"barrier for holes": {"bar": "missed, with an error in a change of 0.63 eV, where 0.5 was allowed and predicting no change gives 1.03", "least_change_taken_as_resolved": "0.65 eV"}}, "failed": {"barrier for electrons": "an error in a change of 1.63 eV, against a bar of 0.50 and 1.60 for predicting no change"}}, "known_limit": "Against 12 measured cases on GaN and SiC, ten of this method's conduction edges were within about 0.8 eV, as often high as low. MgO's was about 3 eV too low, and that of an oxide of Al and Ti 1.5 eV too high. So a change in the barrier for electrons between insulators was no better than predicting none. Where our DFT code holds a lanthanide's 4f shell in the core, it uses pslibrary's PAW files with an added f projector. That projector was set by agreement with VASP, so a repeat in VASP isn't wholly independent.", "caveats": ["The learned potential treated Nd as La. DFT has Nd with its 4f shell in the core, so the edges leave out any 4f levels.", "By our own rule, a cell is partly crystallised if its cations' strongest Bragg peak is over half a perfect crystal's. Glassy ones have 0.15 to 0.4 of it, and some lie between.", "The hybrid's gaps of these glasses can miss those of real films by about 2 eV either way. Silica's is 9.9 eV against a measured 8.9 (Afanas'ev and Stesmans, 2000), and MgO's barriers on GaN are 2.3 eV for holes and 0.1 for electrons, against a measured 1.2 and 2.8 (Supardan and colleagues, 2019)."], "quench_ps": 14.1, "partly_crystallised": false, "density_g_cm3": 3.687, "optical_permittivity_zz": 2.686, "gap_ev": {"r2scan": 5.009, "hse06": 6.095, "dielectric_dependent_pbe0": 8.026, "dielectric_dependent_pbe0_with_vibrations": 7.956}, "cations": {"Nd": {"anions_around": 7.417, "median_bond_angstrom": 2.486}, "Si": {"anions_around": 4.0, "median_bond_angstrom": 1.631}}, "largest_force_left_ev_angstrom": 0.028, "structure_from_learned_potential": {"lattice_angstrom": [[11.96, 0.0, 0.0], [0.0, 11.96, 0.0], [0.0, 0.0, 11.96]], "sites_fractional": [["Nd", 0.4395, 0.3137, 0.4366], ["O", 0.9708, 0.3371, 0.7632], ["O", 0.0665, 0.7133, 0.1878], ["O", 0.61, 0.8197, 0.5628], ["O", 0.0806, 0.8853, 0.7015], ["O", 0.7544, 0.6143, 0.1576], ["Nd", 0.2845, 0.1524, 0.7477], ["Nd", 0.5568, 0.6334, 0.555], ["O", 0.1511, 0.4484, 0.599], ["Si", 0.9336, 0.0276, 0.2456], ["O", 0.2938, 0.2592, 0.5679], ["O", 0.9061, 0.7125, 0.3339], ["Si", 0.2286, 0.0307, 0.0513], ["Si", 0.8879, 0.6569, 0.8697], ["O", 0.5911, 0.5351, 0.0228], ["O", 0.5494, 0.2835, 0.645], ["O", 0.6658, 0.3389, 0.0076], ["Si", 0.1907, 0.8901, 0.4362], ["O", 0.8026, 0.2017, 0.9279], ["O", 0.6585, 0.0856, 0.3043], ["Si", 0.0993, 0.4394, 0.2513], ["Nd", 0.1338, 0.8003, 0.9352], ["O", 0.4556, 0.3704, 0.0581], ["O", 0.1071, 0.786, 0.3959], ["Nd", 0.676, 0.9392, 0.1423], ["Si", 0.3565, 0.7045, 0.7889], ["O", 0.4797, 0.993, 0.2542], ["O", 0.287, 0.9146, 0.3447], ["O", 0.4328, 0.7905, 0.2321], ["O", 0.1111, 0.5096, 0.3615], ["O", 0.7748, 0.9855, 0.8832], ["O", 0.5297, 0.9345, 0.9875], ["O", 0.8224, 0.8339, 0.4915], ["O", 0.2608, 0.3607, 0.7592], ["Si", 0.979, 0.2196, 0.7025], ["Si", 0.5519, 0.8172, 0.931], ["O", 0.3596, 0.4617, 0.5593], ["O", 0.7633, 0.3356, 0.6278], ["O", 0.2448, 0.8311, 0.5485], ["Si", 0.3724, 0.9107, 0.2399], ["Si", 0.1104, 0.2092, 0.1768], ["O", 0.97, 0.4283, 0.2017], ["Si", 0.7774, 0.1108, 0.8304], ["O", 0.6343, 0.4884, 0.7027], ["O", 0.1694, 0.5103, 0.1514], ["O", 0.0873, 0.1418, 0.6986], ["Si", 0.7841, 0.7585, 0.3799], ["Nd", 0.2264, 0.5991, 0.4875], ["O", 0.8758, 0.4071, 0.4469], ["O", 0.3104, 0.9474, 0.1257], ["Nd", 0.7695, 0.4897, 0.3101], ["Si", 0.1796, 0.8024, 0.6667], ["Si", 0.2682, 0.3803, 0.6235], ["Si", 0.7602, 0.8722, 0.8088], ["O", 0.4512, 0.0891, 0.6871], ["Si", 0.7177, 0.8929, 0.5599], ["O", 0.4714, 0.2102, 0.2389], ["O", 0.2717, 0.8152, 0.7725], ["Si", 0.6916, 0.6284, 0.0442], ["Si", 0.5207, 0.1109, 0.3135], ["Nd", 0.456, 0.1676, 0.0341], ["O", 0.1517, 0.3125, 0.2561], ["Si", 0.5806, 0.412, 0.0906], ["O", 0.2759, 0.6109, 0.8466], ["O", 0.9124, 0.4216, 0.9803], ["O", 0.6041, 0.4274, 0.4896], ["O", 0.4107, 0.6744, 0.6736], ["O", 0.8984, 0.5686, 0.7684], ["O", 0.4736, 0.2243, 0.8504], ["O", 0.6209, 0.4095, 0.2162], ["O", 0.4268, 0.6368, 0.4042], ["O", 0.119, 0.9957, 0.4698], ["O", 0.2962, 0.0761, 0.9437], ["O", 0.7243, 0.8407, 0.2947], ["O", 0.7815, 0.9113, 0.6814], ["O", 0.8719, 0.0512, 0.3684], ["Si", 0.0152, 0.7801, 0.2943], ["O", 0.0098, 0.6583, 0.9265], ["O", 0.2598, 0.669, 0.2807], ["Si", 0.7481, 0.0947, 0.4056], ["Si", 0.8401, 0.3027, 0.5168], ["O", 0.6499, 0.1329, 0.0753], ["O", 0.446, 0.7357, 0.8932], ["O", 0.0296, 0.1234, 0.2402], ["O", 0.2415, 0.6922, 0.0603], ["O", 0.7753, 0.6112, 0.9356], ["O", 0.9394, 0.2232, 0.5686], ["O", 0.7156, 0.0218, 0.5149], ["O", 0.8471, 0.0234, 0.1463], ["O", 0.637, 0.8202, 0.8232], ["O", 0.4316, 0.5776, 0.1825], ["O", 0.7152, 0.6487, 0.4167], ["Nd", 0.0974, 0.5024, 0.7762], ["Si", 0.1825, 0.6459, 0.1712], ["O", 0.045, 0.2679, 0.0727], ["O", 0.8825, 0.1261, 0.7462], ["O", 0.1172, 0.964, 0.022], ["O", 0.8316, 0.2764, 0.1329], ["Si", 0.9389, 0.3525, 0.089], ["O", 0.7578, 0.2238, 0.441], ["Si", 0.5345, 0.1795, 0.7375], ["Nd", 0.7895, 0.4163, 0.8305], ["Si", 0.6342, 0.3869, 0.6151], ["Nd", 0.3737, 0.5436, 0.0086], ["O", 0.6627, 0.1401, 0.768], ["O", 0.2188, 0.1431, 0.1309], ["O", 0.628, 0.7495, 0.0271], ["O", 0.1419, 0.6734, 0.6593], ["Nd", 0.9745, 0.9988, 0.5838], ["O", 0.9949, 0.9071, 0.2595], ["O", 0.4935, 0.1356, 0.4406], ["Si", 0.738, 0.228, 0.0468], ["Si", 0.3995, 0.6654, 0.2764], ["O", 0.8593, 0.7879, 0.8432]]}, "structure_after_r2scan": {"lattice_angstrom": [[11.691, -0.31, -0.109], [-0.31, 12.107, 0.261], [-0.109, 0.261, 11.794]], "sites_fractional": [["Nd", 0.4334, 0.2981, 0.4469], ["O", 0.9762, 0.3374, 0.7599], ["O", 0.0635, 0.7173, 0.1858], ["O", 0.6165, 0.7929, 0.5849], ["O", 0.0897, 0.8816, 0.7129], ["O", 0.7741, 0.611, 0.1556], ["Nd", 0.2781, 0.1701, 0.7607], ["Nd", 0.5508, 0.615, 0.5605], ["O", 0.1576, 0.4602, 0.6013], ["Si", 0.9262, 0.0246, 0.2484], ["O", 0.283, 0.268, 0.5715], ["O", 0.8995, 0.7115, 0.3349], ["Si", 0.2123, 0.0376, 0.0511], ["Si", 0.8987, 0.6566, 0.8665], ["O", 0.5933, 0.542, 0.0216], ["O", 0.5497, 0.269, 0.6363], ["O", 0.6654, 0.3454, 0.9965], ["Si", 0.1889, 0.8927, 0.4387], ["O", 0.7874, 0.2051, 0.9152], ["O", 0.6458, 0.0786, 0.3059], ["Si", 0.1092, 0.4395, 0.2522], ["Nd", 0.1321, 0.8175, 0.9333], ["O", 0.4527, 0.3792, 0.0555], ["O", 0.1089, 0.7843, 0.3952], ["Nd", 0.6554, 0.9428, 0.1476], ["Si", 0.3579, 0.6894, 0.793], ["O", 0.4563, 0.0241, 0.2201], ["O", 0.2857, 0.9266, 0.3458], ["O", 0.4389, 0.8168, 0.2372], ["O", 0.1257, 0.505, 0.3633], ["O", 0.7844, 0.9831, 0.8859], ["O", 0.5289, 0.9177, 0.9872], ["O", 0.8224, 0.8282, 0.4924], ["O", 0.265, 0.3637, 0.7617], ["Si", 0.98, 0.222, 0.702], ["Si", 0.5608, 0.8078, 0.9323], ["O", 0.3701, 0.4653, 0.5535], ["O", 0.7697, 0.3307, 0.6229], ["O", 0.2481, 0.8356, 0.5528], ["Si", 0.359, 0.922, 0.2325], ["Si", 0.1123, 0.2114, 0.1813], ["O", 0.9784, 0.4234, 0.1982], ["Si", 0.7711, 0.106, 0.8268], ["O", 0.6376, 0.4727, 0.6963], ["O", 0.1785, 0.5208, 0.1513], ["O", 0.0853, 0.1414, 0.7081], ["Si", 0.7776, 0.7554, 0.3817], ["Nd", 0.2319, 0.6092, 0.4893], ["O", 0.877, 0.3971, 0.431], ["O", 0.2776, 0.9358, 0.1209], ["Nd", 0.7623, 0.4981, 0.3164], ["Si", 0.1826, 0.7988, 0.6717], ["Si", 0.2714, 0.3892, 0.6241], ["Si", 0.7729, 0.8712, 0.8137], ["O", 0.4264, 0.0878, 0.6916], ["Si", 0.72, 0.877, 0.5661], ["O", 0.4745, 0.2308, 0.2489], ["O", 0.275, 0.7988, 0.7829], ["Si", 0.705, 0.6295, 0.043], ["Si", 0.5104, 0.1173, 0.3106], ["Nd", 0.4472, 0.1868, 0.0431], ["O", 0.1622, 0.3149, 0.2563], ["Si", 0.5864, 0.416, 0.0822], ["O", 0.2801, 0.5894, 0.8531], ["O", 0.9265, 0.4237, 0.9707], ["O", 0.605, 0.4178, 0.4803], ["O", 0.4035, 0.6661, 0.6728], ["O", 0.9037, 0.5739, 0.7628], ["O", 0.483, 0.2201, 0.8509], ["O", 0.6336, 0.4068, 0.2073], ["O", 0.4254, 0.6598, 0.4138], ["O", 0.1126, 0.9899, 0.4707], ["O", 0.2936, 0.0902, 0.9514], ["O", 0.7132, 0.834, 0.2938], ["O", 0.7982, 0.9079, 0.682], ["O", 0.865, 0.042, 0.3729], ["Si", 0.0124, 0.7812, 0.292], ["O", 0.0256, 0.6587, 0.9206], ["O", 0.2631, 0.6836, 0.2772], ["Si", 0.7402, 0.0815, 0.4092], ["Si", 0.8424, 0.2947, 0.5098], ["O", 0.6361, 0.1382, 0.0736], ["O", 0.4553, 0.7177, 0.8966], ["O", 0.0238, 0.1259, 0.2451], ["O", 0.2425, 0.7049, 0.0531], ["O", 0.7824, 0.6065, 0.9313], ["O", 0.9485, 0.2251, 0.5641], ["O", 0.7, 0.0016, 0.515], ["O", 0.8344, 0.0226, 0.1487], ["O", 0.6449, 0.8177, 0.8227], ["O", 0.4494, 0.6058, 0.1932], ["O", 0.706, 0.6431, 0.422], ["Nd", 0.1023, 0.5072, 0.7774], ["Si", 0.1823, 0.6568, 0.1668], ["O", 0.0521, 0.2706, 0.0707], ["O", 0.8764, 0.1291, 0.7414], ["O", 0.0961, 0.9815, 0.0051], ["O", 0.8336, 0.2724, 0.1214], ["Si", 0.9459, 0.3527, 0.0841], ["O", 0.7535, 0.207, 0.4482], ["Si", 0.5277, 0.1667, 0.7373], ["Nd", 0.7978, 0.4166, 0.8215], ["Si", 0.6383, 0.3756, 0.6079], ["Nd", 0.3764, 0.5547, 0.0265], ["O", 0.6518, 0.1126, 0.7592], ["O", 0.2175, 0.141, 0.1394], ["O", 0.6468, 0.7501, 0.0303], ["O", 0.1381, 0.6725, 0.6572], ["Nd", 0.982, 0.0023, 0.5981], ["O", 0.9916, 0.9082, 0.2574], ["O", 0.4727, 0.1177, 0.4382], ["Si", 0.731, 0.2312, 0.0378], ["Si", 0.4059, 0.6879, 0.2814], ["O", 0.8734, 0.7896, 0.8511]]}, "run_times": ["r²SCAN and HSE06 on the channel's crystal in our DFT code (4 atoms): 11 s on 16 vCPUs (Intel Xeon).", "melt, quench and vibrations of the glass with PET-MAD, 6 runs (114 atoms): 889 to 2,690 s each on 4 vCPUs (AMD EPYC, Intel Xeon).", "r²SCAN relaxation of the glass in our DFT code, 6 runs (114 atoms): 213 to 522 s each on 16 vCPUs (AMD EPYC, Intel Xeon).", "levels of the glass in our DFT code, once with HSE06 and twice with dielectric-dependent PBE0, 6 runs (114 atoms): 243 to 444 s each on 16 vCPUs (AMD EPYC, Intel Xeon).", "melt and quench of the insulator on the channel with PET-MAD, 10 runs (291 atoms): 892 to 2,633 s each on 16 vCPUs (AMD EPYC, Intel Xeon).", "r²SCAN relaxation of the stack in our DFT code, 10 runs (381 atoms): 456 to 817 s each on 16 vCPUs (AMD EPYC)."]}